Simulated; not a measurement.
{"film": "porous organosilicate glass (SiCOH) with two methyl groups to three Si", "guest": "Sr", "method": "Plane-wave PAW DFT in our DFT code, at Γ, in fixed periodic cells with one added atom of the guest. Many starts were proposed by a learned potential, and r²SCAN found every structure here, with a cutoff of 330 eV, coarse grids and a held total spin. Energies are single points at those structures, with a free spin and the program's search for lower electronic states, in r²SCAN, r²SCAN+rVV10 and PBEsol at 570 eV, and in HSE06 and DD-PBE0 at 510 eV. (The cutoffs are smooth, and the program's warnings quote their upper ends, 10% higher.) Another method may prefer another site, spin or path than r²SCAN's. DD-PBE0 is PBE0 with 1/ε∞ of exact exchange, here 0.54. A full shell with a wide gap was tested for a magnetic state only in r²SCAN. There is no spin–orbit coupling, and no thermal or zero-point term. A cell's highest filled and lowest empty Kohn–Sham levels are given where they lie at the guest, shifted for its images, which can put them outside the gap.", "cells": "The film is modelled by 5 periodic cells, with no surface, which were chosen from 12 for a low energy and a wide gap. Each was built from chosen groups, with no dangling bond, by Wooten, Winer and Weaire's bond switching on our own rough springs, at a chosen 1.12 g/cm³ and around a pore about 1 nm wide, so its chemistry is assumed, and a deposited film has more defects. The learned potential PET-MAD-S 1.6 then relaxed each, with or without a brief anneal, and kept whichever of 50 or more local disturbances lowered it, and r²SCAN+rVV10 relaxed it to zero stress. This record uses 3 of them.", "check_against_measurements": "We found no measured energy of solution or charge level to check these against. Ten ions' bonds in silica, two silicate glasses and As₂Se₃ were a mean of 3.7% from those in X-ray absorption, and mostly too long, which missed our mark of 3%. The measured ions have compensating charges nearby, which these lack, and six are in a glass of another composition.", "known_errors": "Cells scatter by a median 0.14 eV, and in 10 trials another seed's first search moved the stablest energy by a mean of 0.15 eV (each about 6% of a typical one), and at worst by 0.65 eV. In cells four times as large, 9 energies at charge +1 moved by a mean of 0.02 eV (about 1%), 16 at +2 by 0.10 eV (2%), and 10 at higher charges by 0.25 eV (5%), and at worst by 0.53 eV. About a tenth of charged sites have a potential that is centred away from the guest, and can be further off. VASP's r²SCAN, at the same structures, differed from 21 energies of solution by a mean of 0.04 eV (1.5%). A search twice as hard found a site over 0.1 eV lower for 16 of 81 charges, and ended that much higher for 3. Real films have rarer and deeper sites, and other defects, than a few small cells do, and their density may differ.", "film_alone": {"atoms_in_a_cell": {"Si": 27, "C": 18, "O": 45, "H": 54}, "density_g_per_cm3": 1.29, "r²SCAN_permittivity_at_Γ_as_a_median_of_three_cells": {"static": 2.59, "optical": 1.85}, "gap_at_Γ_eV": {"r²SCAN": 6.39, "r²SCAN+rVV10": 6.26, "PBEsol": 5.65, "HSE06": 7.02, "DD-PBE0": 10.24}}, "definitions": "An energy of solution is that of moving one atom from its own crystal (fcc Sr, relaxed in each semilocal method on a dense mesh), or from the vacuum, to the lowest site found in a cell. Any electrons go to or from the middle of that method's gap. A real contact sets another Fermi level, and each eV higher adds the charge × 1 eV, so a negative energy needn't mean that the metal dissolves. A charge is the whole cell's, and needn't be the guest's oxidation state. Its images are corrected by Kumagai and Oba's scheme. Charges from 0 to +2 were tried. A learned potential relaxed over 100 starts in a cell, in its voids and its bonds, and at each charge r²SCAN relaxed the lowest few and some others. In cell 2 r²SCAN also started from low sites found there for Ba. The guest replaces no atom, so a slow reaction with the film could end lower. A charge has values only if r²SCAN leaves no loose electron, hole or spin in the film in at least half of the cells, though the film's own bonds may take up or give a pair of electrons. A level under 0 or over the gap lies in a band. Two of the film's atoms count as bonded up to 0.33 Å over their covalent radii's sum, unless both are Si, Ge, B or P and they share two or more N, O or C neighbours. A bond is listed as broken or made only if their distance also changes by over 0.5 Å, and a metal's contacts with metals, Si or Ge aren't listed.", "stablest_charge_at_mid-gap": {"r²SCAN": "+2", "r²SCAN+rVV10": "+2", "PBEsol": "+2", "HSE06": "+2", "DD-PBE0": "+2"}, "its_mean_energy_of_solution_eV": {"from_its_crystal": {"r²SCAN": -0.98, "r²SCAN+rVV10": -1.23, "PBEsol": -1.01}, "from_the_free_atom": {"r²SCAN": -2.81, "r²SCAN+rVV10": -3.21, "PBEsol": -2.82, "HSE06": -3.1, "DD-PBE0": -4.28}}, "mean_charge_levels_over_the_valence_edge_eV": {"r²SCAN": {"+2/0": 3.7}, "r²SCAN+rVV10": {"+2/0": 3.71}, "PBEsol": {"+2/0": 3.3}, "HSE06": {"+2/0": 4.4}, "DD-PBE0": {"+2/0": 6.69}}, "methods_agree_on": {"the_stablest_charge": true, "the_sign_from_its_crystal": true, "the_sign_from_the_free_atom": true}, "by_charge": {"0": {"mean_from_its_crystal_eV": {"r²SCAN": 0.02, "r²SCAN+rVV10": -0.07, "PBEsol": -0.05}, "mean_from_the_free_atom_eV": {"r²SCAN": -1.8, "r²SCAN+rVV10": -2.04, "PBEsol": -1.86, "HSE06": -1.33, "DD-PBE0": -1.13}, "r²SCAN_lowest_sites": {"cell 1": {"from_its_crystal_eV": -0.05, "film's_bonds_changed": {"broken": {"C–H": 1}, "made": {"Si–H": 1}}, "neighbours_Å": "H 2.29, C 2.64, O 2.65, O 2.76, O 2.78, O 2.83, O 2.95, O 3.16", "guest's_Bader_charge_e": 1.65, "cell's_moment_μB": 0, "highest_filled_level": {"over_the_film's_valence_edge_eV": 2.94, "share_on_the_guest": 0.07}, "atoms_within_3.6_Å_of_the_guest_xyz": "H -0.19 -1.56 1.67; C -0.30 2.31 -1.25; O 0.44 -2.60 -0.23; O 1.63 0.53 -2.16; O -2.48 0.26 1.23; O -1.63 -1.79 -1.47; O 1.62 0.24 2.46; H -1.13 2.15 -1.95; O 2.98 -0.86 0.61; Si 1.29 2.19 -2.02; O -0.84 0.69 3.15; Si 0.43 -2.98 1.46; H -0.46 3.25 -0.72; Si -0.56 -3.06 -1.43; Si 2.57 -1.06 2.18"}, "cell 2": {"from_its_crystal_eV": 0.1, "film's_bonds_changed": {"broken": {"Si–O": 1}}, "neighbours_Å": "O 2.32, O 2.48, O 2.50, O 2.60, O 3.02", "guest's_Bader_charge_e": 1.69, "cell's_moment_μB": 0, "highest_filled_level": {"over_the_film's_valence_edge_eV": 2.96, "share_on_the_guest": 0.01}, "atoms_within_3.6_Å_of_the_guest_xyz": "O -0.30 1.61 -1.64; O -0.96 0.11 2.28; O -2.44 -0.45 0.27; O 1.81 1.84 -0.27; O 2.71 0.09 1.33; Si 0.94 2.56 -1.50; O 2.26 -2.29 0.44; Si -2.69 0.32 1.84; O -2.45 1.93 1.28; H -2.27 0.53 -2.61; Si 3.17 1.47 0.55"}, "cell 3": {"from_its_crystal_eV": 0.02, "film's_bonds_changed": {"broken": {"Si–O": 1}}, "neighbours_Å": "O 2.25, O 2.60, O 2.63, O 2.64, O 2.73, O 2.79, O 2.96", "guest's_Bader_charge_e": 1.67, "cell's_moment_μB": 0, "highest_filled_level": {"over_the_film's_valence_edge_eV": 2.82, "share_on_the_guest": 0.0}, "atoms_within_3.6_Å_of_the_guest_xyz": "O 1.01 -0.24 -2.00; O 1.22 -2.16 0.81; O -1.27 -2.00 1.14; O 0.35 -0.61 2.54; O -2.71 -0.29 -0.07; O -0.86 1.60 2.12; O 2.64 1.09 0.76; H 0.16 2.99 -0.47; Si 0.13 -2.30 2.17; Si 0.13 0.83 3.20; Si -2.83 -1.63 0.91; Si 2.40 -0.96 -2.21"}}}, "+1": {"mean_from_its_crystal_eV": {"r²SCAN": -0.39, "r²SCAN+rVV10": -0.6, "PBEsol": -0.29}, "mean_from_the_free_atom_eV": {"r²SCAN": -2.22, "r²SCAN+rVV10": -2.57, "PBEsol": -2.1, "HSE06": -2.1, "DD-PBE0": -2.63}, "r²SCAN_lowest_sites": {"cell 1": {"from_its_crystal_eV": -0.52, "charge_correction_in_that_eV": 0.54, "film's_bonds_changed": "none", "neighbours_Å": "O 2.62, O 2.73, O 2.77, O 2.84, O 2.90", "guest's_Bader_charge_e": 1.13, "cell's_moment_μB": 1.0, "guest's_Hirshfeld_moment_μB": 0.59, "highest_filled_level": {"over_the_film's_valence_edge_eV": 4.05, "share_on_the_guest": 0.43}, "atoms_within_3.6_Å_of_the_guest_xyz": "O 0.69 2.52 0.06; O 0.93 -0.85 -2.42; O 0.29 -1.46 2.34; O 2.10 1.18 -1.50; O 0.06 1.02 2.71; Si 2.44 -0.19 -2.33; H -2.89 0.25 1.92; Si 0.79 -0.30 3.37; Si 2.04 2.68 -0.88; H 3.17 -1.58 -0.44; O -1.34 2.90 1.65"}, "cell 2": {"from_its_crystal_eV": -0.37, "charge_correction_in_that_eV": 0.55, "film's_bonds_changed": "none", "neighbours_Å": "O 2.58, O 2.62, O 2.69, O 2.72", "guest's_Bader_charge_e": 1.07, "cell's_moment_μB": 1.0, "guest's_Hirshfeld_moment_μB": 0.68, "highest_filled_level": {"over_the_film's_valence_edge_eV": 3.39, "share_on_the_guest": 0.52}, "atoms_within_3.6_Å_of_the_guest_xyz": "O -0.52 -2.51 0.28; O 2.60 0.29 -0.17; O 1.77 -1.79 0.96; O -2.50 -1.04 -0.22; Si 0.82 -3.11 1.02; Si -2.13 -2.62 -0.01; Si 3.20 -1.05 0.61; H 1.29 2.74 -1.66; H -2.56 1.50 -1.98"}, "cell 3": {"from_its_crystal_eV": -0.28, "charge_correction_in_that_eV": 0.53, "film's_bonds_changed": "none", "neighbours_Å": "O 2.62, O 2.64, O 2.64, O 2.66", "guest's_Bader_charge_e": 1.08, "cell's_moment_μB": 1.0, "guest's_Hirshfeld_moment_μB": 0.66, "highest_filled_level": {"over_the_film's_valence_edge_eV": 3.78, "share_on_the_guest": 0.49}, "atoms_within_3.6_Å_of_the_guest_xyz": "O 1.49 -1.78 -1.20; O -1.30 -1.56 1.68; O -0.97 -1.75 -1.72; O -0.04 0.41 2.63; H 2.64 -0.75 1.55; Si -1.13 -0.74 3.08; Si 0.42 -2.47 -2.27"}}}, "+2": {"mean_from_its_crystal_eV": {"r²SCAN": -0.98, "r²SCAN+rVV10": -1.23, "PBEsol": -1.01}, "mean_from_the_free_atom_eV": {"r²SCAN": -2.81, "r²SCAN+rVV10": -3.21, "PBEsol": -2.82, "HSE06": -3.1, "DD-PBE0": -4.28}, "r²SCAN_lowest_sites": {"cell 1": {"from_its_crystal_eV": -1.49, "charge_correction_in_that_eV": 2.13, "film's_bonds_changed": "none", "neighbours_Å": "O 2.62, O 2.63, O 2.67, H 2.68, O 2.71, O 2.77, H 2.84, O 2.85, O 2.99", "guest's_Bader_charge_e": 1.72, "cell's_moment_μB": 0, "atoms_within_3.6_Å_of_the_guest_xyz": "O -2.40 0.69 0.80; O -1.39 -1.66 -1.48; O 1.71 0.25 2.04; H -0.65 2.46 -0.84; O 0.78 -2.55 -0.48; O -0.65 0.85 2.55; H -1.09 1.39 -2.22; O -0.55 -2.25 1.66; C -0.45 2.22 -1.89; O 1.79 0.50 -2.34; Si 0.79 -3.01 1.11; Si -2.25 0.53 2.45; Si -0.34 -2.94 -1.65; Si 1.35 2.09 -2.35; O 3.41 -0.70 0.36; Si 0.77 0.67 3.36; Si 2.84 -0.92 1.85"}, "cell 2": {"from_its_crystal_eV": -0.99, "charge_correction_in_that_eV": 2.1, "film's_bonds_changed": "none", "neighbours_Å": "O 2.54, O 2.57, O 2.60, O 2.61, O 2.62, O 2.67, O 2.72, O 2.77, O 2.88", "guest's_Bader_charge_e": 1.67, "cell's_moment_μB": 0, "atoms_within_3.6_Å_of_the_guest_xyz": "O 0.40 1.71 1.84; O 2.15 0.40 -1.35; O -0.78 -0.42 -2.44; O -1.40 -1.89 1.13; O 0.46 -0.76 2.47; O -1.58 1.71 -1.32; O -2.69 0.17 0.36; O 0.43 -2.36 -1.38; O 1.22 2.58 -0.41; Si -0.12 -2.26 2.10; Si -0.95 1.18 -2.73; Si 1.79 1.94 -1.79; O 1.00 -2.86 1.08; Si 0.22 0.72 3.17; Si -2.94 -1.37 0.86; Si -2.94 1.63 -0.37; Si -0.59 -2.04 -2.64; O 0.54 1.82 -2.82; Si 1.61 -2.96 -0.42; Si 1.14 3.02 1.17; O 2.85 -1.94 -0.57"}, "cell 3": {"from_its_crystal_eV": -0.45, "charge_correction_in_that_eV": 2.19, "film's_bonds_changed": "none", "neighbours_Å": "O 2.50, O 2.56, O 2.60, O 2.70, O 2.71, O 2.76, O 2.90", "guest's_Bader_charge_e": 1.72, "cell's_moment_μB": 0, "atoms_within_3.6_Å_of_the_guest_xyz": "O 1.95 1.13 1.09; O -1.91 1.68 0.23; O -0.72 1.53 -1.97; O -1.18 -1.65 1.78; O -0.96 0.82 2.39; O 1.68 1.76 -1.29; O 1.05 -0.72 2.61; Si -0.55 -0.66 2.93; Si 0.78 1.79 -2.64; Si -1.94 2.41 -1.27; Si -1.96 2.00 1.85; Si 2.54 2.25 0.02; Si 2.32 0.32 2.50; H 1.09 -0.61 -3.19; H -3.43 -0.98 -0.11"}}}}, "run_times": ["the guest's starting places, by geometry alone, 3 runs: 16 to 17 s each on 4 vCPUs (Intel Xeon).", "relaxations with a learned potential, and not DFT, 18 runs (145 atoms): 4 to 45 s each on one shared H100.", "relaxations at each charge, in r²SCAN at the searches' cutoff, in our DFT code, 3 runs (145 atoms): 1,641 to 3,355 s each on 8 vCPUs (AMD EPYC, Intel Xeon).", "single points in r²SCAN, then r²SCAN+rVV10, then PBEsol, with the search for lower states, in our DFT code, 12 runs (144 to 145 atoms): 53 to 569 s each on 8 vCPUs (AMD EPYC, AMD EPYC 9755, Intel Xeon).", "single points in HSE06, then DD-PBE0, with the search for lower states, in our DFT code, 3 runs (144 atoms): 16 to 21 s each on one H200.", "relaxations of the film with the guest taken out, in r²SCAN at the searches' cutoff, in our DFT code, 4 runs (144 atoms): 474 to 911 s each on 4 vCPUs (AMD EPYC, AMD EPYC 9755).", "single points in r²SCAN, with the search for lower states, in our DFT code, 4 runs (144 atoms): 50 to 196 s each on 8 vCPUs (AMD EPYC, AMD EPYC 9755).", "single points in HSE06, then DD-PBE0, with the search for lower states, in our DFT code, 9 runs (145 atoms): 16 to 44 s each on one H100.", "relaxations at each charge, in r²SCAN at the searches' cutoff, in our DFT code, 3 runs (145 atoms): 68 to 409 s each on 4 vCPUs (AMD EPYC 9755).", "the free atom in r²SCAN, in our DFT code (1 atoms): 42 s on 8 vCPUs (AMD EPYC).", "the free atom in r²SCAN+rVV10, in our DFT code (1 atoms): 44 s on 8 vCPUs (AMD EPYC).", "the free atom in PBEsol, in our DFT code (1 atoms): 8 s on 8 vCPUs (AMD EPYC).", "the free atom in HSE06, in our DFT code (1 atoms): 36 s on 8 vCPUs (AMD EPYC).", "the free atom in DD-PBE0, in our DFT code (1 atoms): 63 s on 8 vCPUs (AMD EPYC).", "the guest's own crystal, relaxed in r²SCAN, in our DFT code (1 atoms): 41 s on 8 vCPUs (AMD EPYC).", "the guest's own crystal, relaxed in r²SCAN+rVV10, in our DFT code (1 atoms): 44 s on 8 vCPUs (AMD EPYC).", "the guest's own crystal, relaxed in PBEsol, in our DFT code (1 atoms): 12 s on 8 vCPUs (AMD EPYC)."]}